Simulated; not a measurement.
{"formula": "LaIr2GaSi", "space_group": "P4/nmm", "property": "optical response and colour of a metal", "method": {"name": "r²SCAN", "program": "dft", "known_error": "In our tests on 21 metals, its reflectance near 633 nm missed the measured one by 4 percentage points in the median, but by 19 to 28 in copper, TiN and AuAl₂, and in an earlier test by 38 in VN."}, "notes": ["The spectrum is that of independent particles, without local fields or spin–orbit coupling. The free electrons' damping isn't calculated, but taken as 0.1 eV. The transitions between bands are smeared by 0.1 eV, and their lifetimes, which would smooth peaks and dips, are left out.", "A reflectance is a flat surface's at normal incidence, and the colour is that of its mirror reflection in daylight. They and ε are means over polarisations. The film is free-standing and has that mean ε, and the sunlight is AM1.5G. The sphere is far smaller than the wavelength, and a value for a range is a mean over photon energy. The dip is the lowest clear local minimum from 390 to 750 nm, and its place is only rough.", "r²SCAN misplaces the f levels of La, so the transitions from or to them are unreliable.", "The lowest plasmon is taken as the first energy at which ε₁ rises through zero with an ε₂ under 2, or under 5 if that zero is sharp. The strongest peak of energy loss can lie far higher. Over 8 eV ε₁ often grazes zero, so the plasmon can be many eV wide, and another zero could have counted. Its energy hasn't been tested against measurement."], "structure": {"origin_choice": 2, "cell": {"a": 4.181, "c": 10.367}, "sites": [["La", "2c", 0.25, 0.25, 0.2513], ["Ir", "2a", 0.75, 0.25, 0], ["Ir", "2c", 0.25, 0.25, 0.6452], ["Ga", "2b", 0.75, 0.25, 0.5], ["Si", "2c", 0.25, 0.25, 0.879]], "relaxed_in": "r²SCAN", "starting_structure": "a calculated one from the Open Quantum Materials Database"}, "values": {"unscreened_plasma_energy_of_free_electrons_eV": 4.11, "least_unscreened_plasma_energy_over_polarisations_eV": 3.28, "polarisation_of_plasmon_and_onset": "across c", "lowest_plasmon_eV": 16.15, "interband_onset_eV": null, "reflectance_percent": {"450 nm": 48, "550 nm": 47, "633 nm": 48, "650 nm": 50}, "permittivity_at_633_nm": {"ε1": 2.9, "ε2": 15}, "dip_in_reflectance": {"wavelength_nm": 600, "reflectance_percent": 44}, "interband_ε2": {"0.5 eV": 28, "0.75 eV": 25, "1 eV": 24, "1.25 eV": 18, "1.5 eV": 22, "2 eV": 15, "3 eV": 15, "5 eV": 8.0}, "colour_CIELAB": {"L*": 75, "a*": -3, "b*": -1, "C*": 3}, "sunlight_absorbed_by_an_opaque_piece_percent": 46, "daylight_through_a_10_nm_film_percent": 25, "width_of_hyperbolic_range_eV": 0.0, "absorption_of_a_small_sphere_in_water_um2_per_um3": {"400 to 700 nm": 14, "700 to 1350 nm": 5.9}, "mean_interband_ε2_from_800_to_2500_nm": 23}, "ground_state": {"method": "r²SCAN", "program": "dft", "energy_above_hull_meV_per_atom": 0, "magnetic_order": "none"}, "notes_on_the_results": {"notes": ["The free electrons' plasma energy is 4.11 eV (4.5 across c and 3.3 along c). The plasmon is given for light polarised across c, where the crystal conducts best. That polarisation's ε₁ first rises through zero at 1.07 eV, but with an ε₂ of 11 that is too damped to count as a plasmon. The lowest zero that is sharp, or has little loss, is the plasmon at 16.15 eV.", "Up to 8 eV, the mean ε₂ of the transitions between bands has a local peak of 20 at 2.4 eV. For light polarised across c, the ε₂ of the transitions between bands is already over 1 at 0.3 eV, the lowest energy that is looked at, so no onset is given. A clear window, in which it stays under 1 just above the plasmon, is looked for only where the plasmon lies under 5 eV.", "At 633 nm, by axis, ε is 5.5 + 18i across c and −2.3 + 11i along c.", "Between 0.5 and 5 eV, a small sphere of it in water absorbs with its most prominent peak at 1.99 eV, where its cross-section for each volume is 13 μm² per μm³ and ε is −1.2 + 11i for the polarisation that absorbs most. By 5 eV that cross-section has risen further, to 46. The sphere's plasmon needs ε₁ near −3.5 and a small ε₂.", "From 1.08 eV to 2.02 eV, ε₁ is negative for one polarisation and positive for another, and that is the widest of several such stretches. But to count as hyperbolic it has to be larger in size than ε₂ in both, and no such range is 0.05 eV wide. Within that stretch it comes nearest at 1.68 eV, where ε is 8.6 + 21i across c and −8.1 + 20i along c."]}, "run_times": {"this_property": ["r²SCAN single point with independent-particle optics (10 atoms, 384 k-points, 192-point k-mesh for the optics, 164 bands, k·p interpolation between the k-points): 1.9 min on 4 vCPUs (AMD EPYC)."]}}